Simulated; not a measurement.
{"formula": "Hg2Tl2Se", "space_group": "R-3m", "property": "relaxed structure and formation energy", "method": {"name": "r²SCAN+rVV10", "program": "our DFT code"}, "notes": ["DFT took every step of the relaxation. No distortion of lower symmetry was looked for, except any that an order of spins or orbitals brings, so the crystal may be unstable against one.", "The values with spin–orbit coupling rest on a further run, with no atom moved. All the others leave it out. In our tests on six compounds, our DFT code and VASP differed by 0.01 eV per atom on average in the coupling's effect on the formation energy.", "The hull is built from a list of measured and predicted phases of these elements, in the same method. Most of those were relaxed by a learned potential and then loosely by DFT, which in a few left the potential's cell as it was.", "Without spin–orbit coupling, which lowers free atoms of Tl, Pb, Bi and Po, the cohesive energy is too high.", "The states at the Fermi level are averaged over about 0.1 eV.", "The formation energy is relative to solid Hg, hcp Tl and trigonal Se."], "caution": "Some of these results are doubtful; see the notes after them.", "values": {"formation_energy_eV_per_atom": -0.216, "energy_above_hull_meV_per_atom": 39, "cohesive_energy_eV_per_atom": 1.99, "band_gap_eV": 0.0, "states_at_fermi_level_per_eV_per_atom": 0.11, "unenhanced_sommerfeld_coefficient_mJ_per_K2_per_mol_of_atoms": 0.25, "density_g_per_cm3": 10.44, "volume_Å3_per_atom": 28.29, "magnetic_order": "none", "formation_energy_with_spin_orbit_eV_per_atom": -0.164, "band_gap_with_spin_orbit_eV": 0.0, "states_at_fermi_level_with_spin_orbit_per_eV_per_atom": 0.13, "dimensions_of_bonding": 3, "is_polar": false, "nearest_neighbours_Å": {"Hg–Hg": 3.01, "Tl–Se": 3.13}, "neighbours": {"Hg": "3 Hg at 3.01 Å and 3 Tl at 3.26 Å", "Tl": "3 Se at 3.13 Å and 3 Hg at 3.26 Å", "Se": "6 Tl at 3.13 Å"}, "shortest_distances_of_other_pairs_Å": {"Tl–Tl": 3.84}, "lowest_mixture_of_other_formulas": [{"formula": "Tl2Se", "space_group": "P3", "share_of_atoms": 0.6, "formation_energy_eV_per_atom": -0.424, "structure_is_by_analogy": true}, {"formula": "Hg", "share_of_atoms": 0.4}], "energy_above_that_mixture_meV_per_atom": 39}, "structure": {"cell": {"a": 4.945, "c": 20.039}, "sites": [["Hg", "6c", 0, 0, 0.1907], ["Tl", "6c", 0, 0, 0.3975], ["Se", "3a", 0, 0, 0]], "relaxed_in": "r²SCAN+rVV10", "before_relaxation": {"source": "a calculated one from the Alexandria database", "space_group": "C2/m", "cell": {"a": 7.772, "b": 4.487, "c": 11.501, "beta": 104.16}, "sites": [["Hg", "4i", 0.4617, 0, 0.357], ["Tl", "4i", 0.2803, 0, 0.8526], ["Se", "2a", 0, 0, 0]]}}, "notes_on_the_results": {"notes": ["The crystal's relaxation began in space group C2/m with 5 atoms in the primitive cell, and ended within 0.03 Å of the higher symmetry of space group R-3m.", "Through its 3 Se, Tl shares edges with 3 Tl, and corners with 9 Tl (Tl–Se–Tl 104 to 180°). That count leaves out Hg.", "Started from a learned potential's guess instead, DFT relaxes the crystal into another form, which isn't clearly lower.", "Another structure of this formula, one from Alexandria in space group C2/m, lies 2 meV per atom above the crystal, which counts as a tie, and has nearly the same volume.", "No lower state came from starting with parallel spins.", "It has no gap, as the valence and conduction bands overlap, by at least 0.52 eV.", "With spin–orbit coupling it has no gap, as the valence and conduction bands overlap by at least 0.45 eV. Without it there is none, as they overlap by at least 0.52 eV. The two overlaps come from different k-points, so a change in them needn't all be the coupling's."], "on_the_method": {"known_error": "On compounds with a large volume per atom in our tests, it missed measured formation enthalpies by 0.06 eV per atom and volumes by 1.7% on average. Its competing phases and elements may have used any of our builds. Put on one zero, their energies agreed within 0.13 meV per atom in nine of ten, but about one magnetic run in fifty ended in another state."}}, "run_times": {"relaxation_and_ground_state": ["The learned potential PET-MAD, first guess at the structure, which DFT may not use (5 atoms): 12 s on 4 vCPUs (AMD EPYC).", "Our DFT code, r²SCAN+rVV10 single point, 8 runs (5 atoms): from 10 s (72 k-points, spin-polarised) to 21 s (192 k-points, spin-polarised, light settings) on 4 vCPUs (Intel Xeon), summing to 1.9 min.", "Our DFT code, r²SCAN+rVV10 relaxation, 5 runs (5 atoms): from 6 s (256 k-points, 6 steps) to 33 s (648 k-points, 11 steps) on 16 vCPUs, summing to 92 s.", "Our DFT code, r²SCAN+rVV10 relaxation, 3 runs (5 atoms): from 12 s (108 k-points, 2 steps) to 21 s (50 k-points, 12 steps) on 4 vCPUs (Intel Xeon), summing to 50 s.", "Our DFT code, r²SCAN+rVV10 single point with band energies, 2 runs (5 atoms, 320 k-points): 6 s (bands at 447 k-points) and 24 s (bands at 1,543 k-points) on 16 vCPUs.", "Our DFT code, r²SCAN+rVV10 single point with band energies, 2 runs (5 atoms, 320 k-points): 15 s (bands at 39 k-points) and 22 s (bands at 30 k-points) on 4 vCPUs (Intel Xeon).", "Our DFT code, r²SCAN+rVV10 single point with density of states (5 atoms, 144 k-points, 1,152-point k-mesh for the density of states): 7 s on 16 vCPUs (Intel Xeon).", "Our DFT code, r²SCAN+rVV10+SOC single point with density of states (5 atoms, 144 k-points, 1,152-point k-mesh for the density of states): 35 s on 16 vCPUs (Intel Xeon).", "Our DFT code, r²SCAN+rVV10+SOC single point with band energies (5 atoms, 144 k-points, bands at 12 k-points): 9 s on 16 vCPUs (Intel Xeon).", "Together these used 60 vCPU-minutes."]}}